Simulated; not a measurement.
{"formula": "C8H8N2Na2O14U", "space_group": "P-1", "property": "lattice thermal conductivity", "of": {"temperature_K": 600}, "method": {"name": "the phonons' Boltzmann equation with three-phonon, four-phonon and isotope scattering, and wave-like tunnelling between branches, on forces from r²SCAN+U", "program": "The DFT code, phono3py 4.13 and FourPhonon 1.3, with our own scripts for the force constants", "known_error": "In our tests near 300 K, some in PBEsol, crystals that were too anharmonic for this method or had imaginary modes came out at 0.3 to 4 times the measured value."}, "notes": ["An element's sites are numbered in the order in which the structure lists them.", "Wavevectors q are in the reciprocal axes of the conventional cell.", "The vibrations are calculated without spin–orbit coupling, which can shift them with such heavy atoms.", "The remaining notes are on the crystal's structure and ground state.", "In our tests on UO₂, CeO₂ and CeF₃, the gap in r²SCAN+U was about 1 to 3 eV too narrow (against the measured gaps in Chen and Kaltsoyannis, J. Phys. Chem. C 126, 11426, 2022; Lukens et al., Chemical Science, 2023; and Itoh et al., Journal of Luminescence, 2009).", "With spin–orbit coupling a gap in r²SCAN+U is usually too narrow, so it needn't be nearer the real one than the gap without."], "caution": "Some of these results are doubtful; see the notes after them.", "values": {"conductivity_W_per_m_K": null}, "structure": {"cell": {"a": 5.741, "b": 6.543, "c": 10.193, "alpha": 75.93, "beta": 84.11, "gamma": 80.78}, "sites": [["Na", "2i", 0.2155, 0.1518, 0.5052], ["U", "1a", 0, 0, 0], ["C", "2i", 0.1119, 0.503, 0.1999], ["C", "2i", 0.3311, 0.4986, 0.1034], ["C", "2i", 0.3818, 0.8206, 0.7608], ["C", "2i", 0.4624, 0.6494, 0.883], ["O", "2i", 0.0404, 0.3316, 0.8377], ["O", "2i", 0.0832, 0.3545, 0.2967], ["O", "2i", 0.1673, 0.8769, 0.3922], ["O", "2i", 0.2373, 0.972, 0.7927], ["O", "2i", 0.2341, 0.0485, 0.0852], ["O", "2i", 0.3922, 0.3687, 0.6237], ["O", "2i", 0.4435, 0.8052, 0.6435], ["N", "2i", 0.3031, 0.645, 0.9878], ["H", "2i", 0.1483, 0.9622, 0.3013], ["H", "2i", 0.2833, 0.3369, 0.704], ["H", "2i", 0.3178, 0.7844, 0.3857], ["H", "2i", 0.3985, 0.5199, 0.6096]], "relaxed_in": "r²SCAN+U (U = 1 eV on uranium)", "starting_structure": "a measured one from the Crystallography Open Database"}, "ground_state": {"method": "r²SCAN+U", "program": "dft", "energy_above_hull_meV_per_atom": 121, "magnetic_order": "none"}, "notes_on_the_results": {"notes": ["The conductivity isn't settled, since at 600 K the calculated widths of its phonons are on average 53.5% of their frequencies, counting none as over 100%, and we trust this perturbation theory only up to 8%. Without four-phonon scattering, whose calculated rates are unsure once they are so high, the mean width would be 8.4%. The fitted force constants give no imaginary phonon.", "The solution itself came to 1.54 W/(m K), as a mean over directions. That and the figures below may be far off, and count as no values. In our tests, crystals that were too anharmonic mostly came out at 0.4 to 0.9 times their measured conductivities, but CuI at 4 times. The force constants were fitted to the forces in 142 randomly displaced supercells, with Born charges found by perturbation theory with r²SCAN+U.", "By direction, the solution came to 1.28 W/(m K) along a, 1.41 along b and 1.47 along c, and its principal values are 0.67, 1.84 and 2.10. The lowest lies 46° from a.", "The heat capacity is 2.94 MJ/(m³ K). In displacements as large as classical thermal motion's, the cubic forces are 21% of the harmonic ones. The strongest bonds set that figure, which says little of a loosely held atom. Over all the modes, most of which carry little heat, the phonons' widths are on average 53.5% of their frequencies, and would be 8.4% without four-phonon scattering. Four-phonon collisions make 67% of the scattering of those that carry the heat.", "Half of the heat is carried by phonons below 38 cm⁻¹, and nine tenths below 273, in a spectrum that reaches 3766 and whose widest gap runs from 1728 to 3444. Half is carried by free paths of over 1.2 nm, in modes that hold 0.50% of the heat capacity. Half is carried by phonons that are faster than 2.0 km/s, and half by those that live longer than 0.53 ps. These medians follow whichever modes still carry the heat, so more scattering can raise them. Those figures are of the mean over directions. In the worst one, half of the heat is carried by modes that hold 0.22% of the heat capacity, and the carriers' velocities have a median component that way of 1.2 km/s, and their lifetimes a median of 0.76 ps. In the best, those are 0.44%, 1.2 km/s and 0.49 ps.", "By frequency, in steps of 100 cm⁻¹ from zero, the shares of the heat are 77, 8, 6, 2, 0, 0, 0, 0, 1 and 3%, with 3% above 1000. By branch, counted from the lowest at each wavevector, the first 6 carry 25, 29, 17, 3, 1 and 1%, and the other 99 together 24%.", "These are the 8 modes with the largest shares of the heat on this mesh of 147 wavevectors, each with its number of equivalent wavevectors, its frequency, speed and lifetime, and their joint share: branch 1 at q = (1/7, 0, 0), ×2, 16 cm⁻¹, 2.2 km/s, 3.1 ps, 5.3%; branch 3 at q = (1/7, 0, 0), ×2, 38 cm⁻¹, 4.6 km/s, 0.70 ps, 5.1%; branch 2 at q = (1/7, 0, 0), ×2, 20 cm⁻¹, 2.4 km/s, 2.0 ps, 3.9%; branch 2 at q = (1/7, 1/7, 0), ×2, 22 cm⁻¹, 2.2 km/s, 2.4 ps, 3.9%; branch 2 at q = (0, 1/7, 0), ×2, 23 cm⁻¹, 3.0 km/s, 1.2 ps, 3.0%; branch 2 at q = (1/7, 2/7, 1/3), ×2, 36 cm⁻¹, 3.1 km/s, 0.90 ps, 2.5%; branch 1 at q = (0, 0, 1/3), ×2, 21 cm⁻¹, 2.0 km/s, 1.2 ps, 2.3%; branch 2 at q = (0, 0, 1/3), ×2, 27 cm⁻¹, 2.0 km/s, 1.0 ps, 2.0%. The modes nearest Γ also stand for the longer waves that the mesh misses, so their shares, and those of the lowest frequencies, depend on the mesh. The four-phonon rates are sampled at random, so the lifetime and share of a mode that is scattered mostly that way can be far off.", "It would be 17% higher without four-phonon scattering, the same with one isotope of each element, and the same by relaxation times. Tunnelling between modes gives 95% of it, or 1.5 W/(m K), which is left out of the shares of the heat above. In grains of 100 nm, whose walls scatter every phonon, it is 1.54 W/(m K), or 100% as much. That includes 1.5 W/(m K) of tunnelling, which was calculated again with the walls' scattering added to the modes' widths. Of the heat in those grains, tunnelling aside, half is carried below 38 cm⁻¹ and nine tenths below 277, and the lowest three branches carry 71%. With tunnelling, the conductivity within such a grain is 1.28 W/(m K) along a, 1.41 along b and 1.47 along c. Tunnelling isn't calculated again for the mean values without four-phonon scattering and with one isotope of each element, but is held at 1.5 W/(m K).", "By the fitted force constants, the lowest optical mode at Γ is 64 cm⁻¹, moving the atoms mostly along a, with 50% of its kinetic energy on O (14% on O6 and 11% on O3), 29% on U and 18% on Na; and the lowest mode of the waves that double the cell, at q = (0, 0, 1/2), is 29 cm⁻¹, moving the atoms mostly along b, with 51% of its kinetic energy on U, 27% on O and 17% on C. Under 40 cm⁻¹ the fit can be off by tens of cm⁻¹, and can hide a weak instability. A mode can be low because its atoms are heavy, so these shares needn't show which atom is held most loosely.", "At 600 K its phonons are strongly damped. Heat then also shifts their frequencies, which is left out, and can change the value by a third or more. The widths and the four-phonon share may be too high, and the conductivity too low, since the crystal has stiff bonds, with phonons up to 3766 cm⁻¹, and where such bonds swing, as in a molecular ion, this method can overstate four-phonon scattering. Hydrogen's zero-point motion is large, and its effect on the force constants is left out. In our test, r²SCAN gave LiH 1.5 times its measured conductivity, and NaH 3 times a pressed pellet's.", "A separate calculation of its harmonic spectrum, by frozen waves, found no imaginary mode at its own wavevectors."]}, "run_times": {"this_property": ["Drawing of randomly displaced supercells: 10 s on 4 vCPUs (AMD EPYC).", "r²SCAN+U single point, 142 runs: from 34 s (105 atoms, 4 k-points) to 6.9 min (175 atoms, 6 k-points) on 16 vCPUs, summing to 4.6 h.", "r²SCAN+U single point, 4 runs (105 atoms, 2 k-points): 84 to 96 s each on 4 vCPUs (Intel Xeon), summing to 6.1 min.", "r²SCAN+U DFPT permittivity and Born charges with their ground state (35 atoms, 48 k-points, 96-point k-mesh for the field's response in a reduced basis): 6.8 min on 16 vCPUs (Intel Xeon).", "phono3py and FourPhonon, phonon Boltzmann transport with three-phonon scattering and randomly sampled four-phonon processes, after a fit of force constants to given forces (35 atoms, 147 three-phonon q-points): 36 min on 32 vCPUs (AMD EPYC).", "Together these used 95 vCPU-hours."]}}